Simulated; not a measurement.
{"formula": "C28H26Cl6N4Pt", "space_group": "P-1", "property": "relaxed structure and formation energy", "method": {"name": "r²SCAN+rVV10", "program": "dft", "known_error": "On molecular and organic crystals with hydrogen in our tests, none with a Hubbard U, it put 14 formation energies 0.1 eV per atom below their measured enthalpies, and made volumes 5% too small, on average. Its competing phases and elements may have used any of our builds. Put on one zero, their energies agreed within 0.13 meV per atom in nine of ten, but about one magnetic run in fifty ended in another state."}, "notes": ["The values with spin–orbit coupling rest on a further run, with no atom moved. All the others leave it out.", "The hull is built from a list of measured and predicted phases of these elements, in the same method. Most of those were relaxed by a learned potential and then loosely by DFT, which in a few left the potential's cell as it was.", "In our tests the cohesive energies of 22 transition metals missed by 0.4 eV per atom on average, and a compound carries its elements' errors in proportion.", "The formation energy leaves out zero-point energy, which matters with so much hydrogen, and in our tests those of compounds rich in N–H bonds lay 0.06 to 0.19 eV per atom below their measured enthalpies.", "The cohesive energy is relative to free atoms, and not to free molecules.", "An organic compound can lie far above the hull and still keep, since its bonds change only over high barriers.", "The groups are judged by their atoms' distances, and leave out bonds to metals.", "A label such as N1 counts that element's sites, in the structure's order.", "The formation energy is relative to N₂ molecules, H₂ molecules, fcc Pt, graphite and Cl₂ molecules.", "Our list of phases has no other structure of this formula, so none was compared.", "In a crystal of molecules, the gap in r²SCAN+rVV10 was typically 35 to 45% narrower than by G₀W₀ in our tests."], "structure": {"cell": {"a": 8.898, "b": 9.166, "c": 9.976, "alpha": 78.15, "beta": 65.03, "gamma": 77.08}, "sites": [["N", "2i", 0.2754, 0.3144, 0.4373], ["N", "2i", 0.3406, 0.3578, 0.667], ["H", "2i", 0.0926, 0.6508, 0.2135], ["H", "2i", 0.1017, 0.8253, 0.3744], ["H", "2i", 0.1465, 0.3876, 0.1556], ["H", "2i", 0.1807, 0.8606, 0.5764], ["H", "2i", 0.2666, 0.0546, 0.3909], ["H", "2i", 0.1992, 0.1154, 0.2396], ["H", "2i", 0.3082, 0.7479, 0.7636], ["H", "2i", 0.3382, 0.2549, 0.6437], ["H", "2i", 0.3888, 0.1308, 0.8526], ["H", "2i", 0.4099, 0.1109, 0.211], ["H", "2i", 0.4122, 0.5183, 0.8995], ["H", "2i", 0.4179, 0.8032, 0.2038], ["H", "2i", 0.4177, 0.2362, 0.9675], ["Pt", "1a", 0, 0, 0], ["C", "2i", 0.144, 0.5573, 0.2759], ["C", "2i", 0.1556, 0.7304, 0.4338], ["C", "2i", 0.1752, 0.4123, 0.2433], ["C", "2i", 0.1806, 0.5842, 0.3924], ["C", "2i", 0.1996, 0.7503, 0.5434], ["C", "2i", 0.2418, 0.2917, 0.3266], ["C", "2i", 0.2457, 0.4564, 0.4692], ["C", "2i", 0.2794, 0.134, 0.2905], ["C", "2i", 0.2676, 0.6246, 0.6222], ["C", "2i", 0.2848, 0.4795, 0.5873], ["C", "2i", 0.3171, 0.6372, 0.7359], ["C", "2i", 0.3753, 0.5098, 0.8112], ["C", "2i", 0.385, 0.3664, 0.7772], ["C", "2i", 0.4459, 0.2242, 0.8527], ["Cl", "2i", 0.0319, 0.2356, 0.0303], ["Cl", "2i", 0.1461, 0.0581, 0.7434], ["Cl", "2i", 0.2527, 0.8895, 0.0217]], "relaxed_in": "r²SCAN+rVV10", "before_relaxation": {"source": "a measured one from the Crystallography Open Database", "space_group": "P-1", "cell": {"a": 8.962, "b": 9.218, "c": 9.993, "alpha": 78.43, "beta": 66.46, "gamma": 79.54}, "sites": [["N", "2i", 0.2722, 0.3186, 0.4422], ["N", "2i", 0.3408, 0.3653, 0.6699], ["H", "2i", 0.1068, 0.6338, 0.2181], ["H", "2i", 0.1193, 0.8109, 0.3814], ["H", "2i", 0.1484, 0.3918, 0.1705], ["H", "2i", 0.1934, 0.8474, 0.5653], ["H", "2i", 0.2035, 0.0755, 0.3843], ["H", "2i", 0.2385, 0.1356, 0.2175], ["H", "2i", 0.3103, 0.7373, 0.7639], ["H", "2i", 0.349, 0.272, 0.644], ["H", "2i", 0.363, 0.1706, 0.8997], ["H", "2i", 0.3821, 0.1026, 0.275], ["H", "2i", 0.4069, 0.5288, 0.8902], ["H", "2i", 0.4575, 0.8111, 0.2128], ["H", "2i", 0.4738, 0.2605, 0.9329], ["Pt", "1a", 0, 0, 0], ["C", "2i", 0.1473, 0.5565, 0.2745], ["C", "2i", 0.1628, 0.7299, 0.432], ["C", "2i", 0.173, 0.4127, 0.2462], ["C", "2i", 0.1839, 0.5844, 0.3927], ["C", "2i", 0.2057, 0.7517, 0.5429], ["C", "2i", 0.2375, 0.2945, 0.3319], ["C", "2i", 0.2458, 0.4607, 0.4709], ["C", "2i", 0.2682, 0.1381, 0.2992], ["C", "2i", 0.2693, 0.6287, 0.6245], ["C", "2i", 0.2848, 0.4848, 0.5907], ["C", "2i", 0.3174, 0.6435, 0.7393], ["C", "2i", 0.3751, 0.5186, 0.815], ["C", "2i", 0.3858, 0.3767, 0.7793], ["C", "2i", 0.4467, 0.2366, 0.8568], ["Cl", "2i", 0.0306, 0.2362, 0.027], ["Cl", "2i", 0.1373, 0.0605, 0.7471], ["Cl", "2i", 0.2482, 0.9031, 0.0216]]}}, "values": {"formation_energy_eV_per_atom": -0.161, "energy_above_hull_meV_per_atom": 183, "cohesive_energy_eV_per_atom": 4.93, "band_gap_eV": 2.45, "gap_is_direct": false, "least_direct_gap_eV": 2.46, "density_g_per_cm3": 1.92, "volume_Å3_per_atom": 10.97, "magnetic_order": "none", "formation_energy_with_spin_orbit_eV_per_atom": -0.162, "band_gap_with_spin_orbit_eV": 2.4, "least_direct_gap_with_spin_orbit_eV": 2.41, "covalent_groups_of_non_metals_per_formula_unit": {"C14H13N2": 2}, "dimensions_of_bonding": 0, "is_polar": false, "nearest_neighbours_Å": {"N–H": 1.02, "H–C": 1.08, "N–C": 1.32, "C–C": 1.36, "Pt–Cl": 2.33}, "neighbours": {"N1": "2 C at 1.32 and 1.35 Å (118° apart)", "N2": "1 H at 1.02 Å and 2 C at 1.34 and 1.36 Å (C–N–C 124°)", "H1, H2, H3, H4, H5, H6, H7, H9, H10, H11, H12 and H13": "1 C at 1.08 to 1.10 Å", "H8": "1 N at 1.02 Å, facing 1 Cl at 2.52 Å (N–H···Cl 138°)", "Pt": "6 Cl (2 at 2.33 and 4 at 2.34 Å) [PtCl₆ octahedron]", "C1, C2, C3, C5, C11 and C12": "1 H at 1.08 to 1.09 Å and 2 C at 1.36 to 1.43 Å (C–C–C 119 to 121°)", "C4 and C9": "3 C at 1.40 to 1.43 Å", "C6, C7, C10 and C13": "1 N at 1.32 to 1.36 Å and 2 C at 1.40 to 1.49 Å", "C8 and C14": "3 H at 1.09 to 1.10 Å and 1 C at 1.48 to 1.49 Å", "Cl1, Cl2 and Cl3": "1 Pt at 2.33 to 2.34 Å"}, "lowest_mixture_of_other_formulas": [{"formula": "C", "share_of_atoms": 0.392}, {"formula": "NH4Cl", "space_group": "P-43m", "share_of_atoms": 0.277, "formation_energy_eV_per_atom": -0.706, "structure_is_from": "the Materials Project"}, {"formula": "CH4", "space_group": "I-43m", "share_of_atoms": 0.192, "formation_energy_eV_per_atom": -0.258, "structure_is_from": "the Materials Project"}, {"formula": "(NH4)2PtCl6", "space_group": "P2_1/c", "share_of_atoms": 0.131, "formation_energy_eV_per_atom": -0.754, "structure_is_by_analogy": true}, {"formula": "Pt", "share_of_atoms": 0.008}], "energy_above_that_mixture_meV_per_atom": 183}, "measured": ["Measured at 120 K: a = 8.962 Å, b = 9.218 Å, c = 9.993 Å, α = 78.43°, β = 66.46° and γ = 79.54° (Yousefi et al., Acta Crystallographica E, 2007; COD 2216572). The relaxed volume is 3.2% smaller. In the measured cell, the relaxed fractional coordinates put every atom but H within 0.14 Å of its measured place, and every H within 0.61 Å. A measured place of H is often rough, above all where it was found with X-rays, which hardly see H and put it too near the atom that it is bonded to."], "notes_on_the_results": {"notes": ["DFT reaches this structure both by itself and after a learned potential has taken the relaxation's first steps. No distortion of lower symmetry was looked for, except any that an order of spins or orbitals brings, so the crystal may be unstable against one.", "The strongest bonds, judged by their lengths, form separate C₁₄H₁₃N₂ and PtCl₆ groups, and the shortest contact between those is H–H at 2.29 Å. That joins two of one kind of part, and not parts of different kinds. Between atoms other than H it is C–Cl at 3.13 Å.", "No moments survive from a start with parallel spins.", "The band gap is indirect, from the zone-boundary point k = (0, 0, 0.5) to the zone-boundary point k = (0.5, 0, 0.5). The least direct gap lies at the zone-boundary point k = (0, 0, 0.5). Here k is in the reciprocal axes of the conventional cell."]}, "run_times": {"relaxation_and_ground_state": ["The learned potential PET-MAD, first guess at the structure, which DFT may not use (65 atoms): 49 s on 4 vCPUs (AMD EPYC).", "r²SCAN+rVV10 single point, 3 runs (65 atoms): from 8 s (12 k-points) to 26 s (18 k-points, spin-polarised) on 16 vCPUs, summing to 55 s.", "r²SCAN+rVV10 relaxation, 3 runs (65 atoms): from 38 s (12 k-points, 15 steps) to 73 s (64 k-points, 2 steps) on 16 vCPUs, summing to 2.5 min.", "r²SCAN+rVV10 single point with band energies, 2 runs (65 atoms, 18 k-points): 26 s (bands at 60 k-points) and 36 s (bands at 68 k-points) on 16 vCPUs.", "r²SCAN+rVV10+SOC single point with band energies (65 atoms, 12 k-points, bands at 11 k-points): 26 s on 16 vCPUs (AMD EPYC).", "Together these used 81 vCPU-minutes."]}}